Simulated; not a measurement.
{"series": "β-Hydride elimination from Et in MCp2Et2, in the gas", "what_changes": "the central atom, M", "about": "These values are gathered from the members' own records, and the series may have further members that aren't given here. A pair of members is compared in the methods that have both. The methods disagree on it if two put it in opposite orders, each by more than any stated margin, and it's otherwise too close to tell if one is within that margin. Signs are counted likewise. A percentage is null where the mean size is within the margin. Agreement between methods doesn't show that they're right.", "quantities": [{"quantity": "the reaction's enthalpy at 298 K, in kJ/mol", "methods_and_checks": ["Single points, in Gaussian bases, on PBE0-D3(BJ) structures, with shared vibrational and spin–orbit terms. CCSD(T) is in a triple-zeta basis, with MP2's correction to quadruple zeta. A member may never have been made. The check that follows covers only the members that are marked as within it. On 16 measured enthalpies of reductive elimination (of H2, CH4, SiH4 or a halogen, mostly from groups 13 and 14), ωB97M-V is off by a mean of 11 kJ/mol (3.7%), and passes the marks that were set beforehand."], "members": [{"member": "TiCp2Et2", "ωB97M-V": 90.6, "PBE0-D3(BJ)": 103.8, "r²SCAN-D4": 100.3, "ωB97M(2)": 95.9, "CCSD(T)": 92.6}, {"member": "ZrCp2Et2", "ωB97M-V": 99.4, "PBE0-D3(BJ)": 104.1, "r²SCAN-D4": 99.5, "ωB97M(2)": 97.1, "CCSD(T)": 93.7}], "agreement": {"margin": 4.0, "all methods": {"on_each_member's_sign": {"agree": 2, "disagree": 0}, "on_each_pair's_order": {"agree": 0, "disagree": 0, "too_close_to_tell": 1}}, "PBE0-D3(BJ) against ωB97M-V": {"on_each_member's_sign": {"agree": 2, "disagree": 0}, "on_each_pair's_order": {"agree": 0, "disagree": 0, "too_close_to_tell": 1}, "mean_difference": 8.95, "mean_absolute_difference_as_percent_of_the_mean_size": 9.4, "mean_absolute_difference_in_changes_between_members_as_percent_of_their_mean_size": 96.6}, "r²SCAN-D4 against ωB97M-V": {"on_each_member's_sign": {"agree": 2, "disagree": 0}, "on_each_pair's_order": {"agree": 0, "disagree": 0, "too_close_to_tell": 1}, "mean_difference": 4.9, "mean_absolute_difference_as_percent_of_the_mean_size": 5.2, "mean_absolute_difference_in_changes_between_members_as_percent_of_their_mean_size": 109.1}, "ωB97M(2) against ωB97M-V": {"on_each_member's_sign": {"agree": 2, "disagree": 0}, "on_each_pair's_order": {"agree": 0, "disagree": 0, "too_close_to_tell": 1}, "mean_difference": 1.5, "mean_absolute_difference_as_percent_of_the_mean_size": 4.0, "mean_absolute_difference_in_changes_between_members_as_percent_of_their_mean_size": 86.4}, "CCSD(T) against ωB97M-V": {"on_each_member's_sign": {"agree": 2, "disagree": 0}, "on_each_pair's_order": {"agree": 0, "disagree": 0, "too_close_to_tell": 1}, "mean_difference": -1.85, "mean_absolute_difference_as_percent_of_the_mean_size": 4.1, "mean_absolute_difference_in_changes_between_members_as_percent_of_their_mean_size": 87.5}}}]}